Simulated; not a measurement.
{"formula": "YNiSb", "space_group": "F-43m", "property": "point defect", "of": {"defect": "interstitial H"}, "method": {"name": "r²SCAN supercell at one k-point, searched from several starting structures in PBEsol, corrected for its size, and set against HSE06's band edges", "program": "VASP 6.6.1, with our DFT code for the band edges and the permittivity, and pydefect 0.10.1 for the correction", "known_error": "Hydrogen's levels were 0.07 eV from measured ones on average in eight semiconductors; formation energies were 0.5 eV off for Schottky and Frenkel pairs, nearly all in halides, and a like calculation of neutral oxygen vacancies was 0.8 eV off."}, "notes": ["Charges from +1 to −1 were calculated, in a supercell of 48 atoms whose images lie 11.0 Å apart. There, at one mean-value k-point, away from Γ, VASP relaxed eleven defect structures with PBEsol, and then, with r²SCAN, the best at each charge that the defect held. A relaxation stops, often at its first step in the second functional, once it is predicted to gain under 4 meV more in the first or 8 meV in the second, and that gain is counted. One that runs out of steps may have up to 50 meV left. The size correction (after Kumagai and Oba) uses a static permittivity of 19.7.", "H₂ is taken as no richer than at 1000 K and 1 bar, and all else is at 0 K."], "caution": "Some of these results are doubtful; see the notes after them.", "structure": {"cell": {"a": 6.33}, "sites": [["Y", "4a", 0, 0, 0], ["Ni", "4c", 0.25, 0.25, 0.25], ["Sb", "4b", 0.5, 0.5, 0.5]], "relaxed_in": "r²SCAN", "starting_structure": "a measured one from the Crystallography Open Database"}, "values": {"host_band_gap_eV": 0.44, "stable_charges": [1, -1], "further_charges_may_be_stable": true, "transition_levels": [{"charges": "+1/-1", "above_valence_band_eV": 0.38, "below_conduction_band_eV": 0.07}], "formation_energy_with_fermi_level_at_valence_band_top_eV": {"+1": 1.23, "-1": 1.98}, "formation_energy_with_fermi_level_in_mid_gap_eV": 1.45, "growth_for_these_energies": {"favours_the_defect": "most", "chemical_potentials_from_elements_at_0_K_eV": {"H": -0.71}, "in_equilibrium_with": ["H₂ gas at 1000 K and 1 bar"]}}, "ground_state": {"method": "r²SCAN", "program": "our DFT code", "energy_above_hull_meV_per_atom": 0, "magnetic_order": "none"}, "notes_on_the_results": {"notes": ["Aligned by the mean electrostatic potential, HSE06's valence-band top lies 0.12 eV below r²SCAN's, and its conduction-band bottom 0.06 eV below r²SCAN's, whose gap is 0.38 eV with the supercell's settings. These values leave out spin–orbit coupling, which narrows the ground state's gap by 0.04 eV. Unless it is said below, a deep level stays put while those edges move, so its depth changes by that edge's shift.", "The level (+1/−1) takes more than one electron at once, but there the charge 0 lies 0.04 eV higher by a hydrogen-like estimate, so near that a negative U isn't shown.", "At a charge of +1, it has 1 Ni at 1.53 Å. At a charge of −1, it has 4 Y at 2.55 to 2.58 Å and 4 Sb at 2.84 Å.", "The level (+1/−1) lies so near the conduction-band bottom that the charge −1 may not be stable. Only its likeliest places were calculated, so a lower one may have been missed. Only the nearest neighbours are listed, so longer bonds may be left out.", "The remaining notes are on the crystal's structure and ground state.", "Without spin–orbit coupling, a narrow gap in r²SCAN of a compound of Sb, Te, Hg or Tl can be too wide as well as too narrow."]}, "run_times": {"this_property": ["Our DFT code, r²SCAN single point (3 atoms, 5×5×5 k-mesh): 6 s on 4 vCPUs (AMD EPYC).", "Our DFT code, HSE06 single point with band energies (3 atoms, 6×6×6 k-mesh, bands at 1 k-point): 15 s on 16 vCPUs (AMD EPYC).", "Our DFT code, r²SCAN single point with band energies (3 atoms, 7×7×7 k-mesh, bands at 4 k-points): 5 s on 4 vCPUs (AMD EPYC).", "Our DFT code, r²SCAN DFPT Γ-point phonons, permittivity and Born charges with their ground state (3 atoms, 7×7×7 k-mesh, further k-points of its own for the field's response): 22 s on 4 vCPUs (AMD EPYC).", "pydefect, finite-size charge corrections, 11 runs: 2 to 3 s each on 4 vCPUs (AMD EPYC), summing to 27 s.", "Its runs, timed or not, include those on the perfect crystal, and any on an element, but not those behind its hull of competing phases."]}}